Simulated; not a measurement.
{"material": "amorphous Hf₀.₆Sc₀.₄O₁.₈ on Ge", "family": "amorphous insulators on silicon, germanium and other cubic channels", "design": {"channel": "Ge", "host": "Hf", "guest": "Sc", "share": 0.4, "nitrogen": 0}, "what": "one periodic stack of amorphous Hf₀.₆Sc₀.₄O₁.₈ and Ge(001), with two interfaces", "formula": "Hf27Sc18Ge88O97", "method": "A stack is periodic, with two abrupt interfaces on Ge(001), and has no native oxide, interlayer, hydrogen or fixed charge. The insulator has just enough extra anions to take the electrons of the faces' cut bonds. The insulator was melted and quenched between the faces by the learned potential PET-MAD, with every mass set to 25 u, under restraints that keep the channel whole, its back bonds free of anions, the anions apart and the film unpolarised. Then r²SCAN relaxed it for up to about eight steps at one k-point, with the channel's inner planes held, and lined up the two sides by the potentials at their atoms. The insulator's edges are medians over 6 cells of the glass alone, which PET-MAD quenched and r²SCAN relaxed. They are from PBE0 with 1/ε∞ of exact exchange, in one snapshot of PET-MAD's zero-point and 300 K vibrations. The channel's edges are HSE06's at r²SCAN's lattice, with the valence edge raised as spin–orbit coupling raises r²SCAN's. The code is our DFT code, but for the channel's lattice and spin–orbit shift and the glass's ε∞, which are VASP's.", "check_against_measurements": {"summary": "This method failed its check, against internal photoemission from one group on 12 channels and photoemission from seven groups on silicon. Between channels, a change in the insulator's conduction edge over the channel's valence edge was 0.68 eV off (root mean square), where 0.5 was allowed and predicting no change gives 0.70. A change of insulator was 0.69 eV off for electrons, against 0.64, and 0.87 for holes, against 0.92. Without silica, both were about twice as far off as predicting no change. Against internal photoemission, the conduction edges of insulators other than silica lay 0.5 eV too low on silicon, on average, and 0.5 eV too high on germanium. Barriers for holes were 0.7 eV too high on average, and Al₂O₃'s and HfO₂'s on silicon 0.9 to 2.3 eV too high. Nine of the alloy channels weren't compared, SiGe among them. The channel's gap, which the barrier for electrons subtracts, is unchecked, as are the density, the permittivity and the bonds.", "properties": {}}, "caveats": ["The potential feels no long-range field, and it sets where the ions near the interface end up, and so the interface's dipole. Melting eight pairs again in r²SCAN moved their mean barriers by up to 0.7 eV, and the standard errors leave that out.", "A stack has a gap if r²SCAN gives it over 0.3 eV at its one k-point. The others are averaged in, and the mean is unsound if they are the majority.", "By our own rule, a cell is partly crystallised if its cations' strongest Bragg peak is over half a perfect crystal's. Glassy ones have 0.15 to 0.4 of it, and some lie between.", "The hybrid's gaps of these glasses can miss those of real films by about 2 eV either way. Silica's is 9.9 eV against a measured 8.9 (Afanas'ev and Stesmans, 2000)."], "against_photoemission": "This very pair wasn't compared. In the check's HfO₂ on Ge, the insulator's conduction edge over the channel's valence edge is 0.52 eV above one group's measured value, and the barrier for holes is within 0.1 eV of what follows from that group's gap of the insulator. This design may miss by another amount.", "this_stack": {"electron_barrier_ev": 2.438, "hole_barrier_ev": 3.018, "r2scan_gap_at_one_k_point_ev": 0.714}, "mean_of_all_stacks": {"electron_barrier_ev": 2.733, "hole_barrier_ev": 2.723, "percent_with_a_gap": 90.0}, "partly_crystallised": false, "strongest_bragg_peak_of_the_cations": 0.248, "mean_atom_of_the_channel_faces": {"bonds_to_insulator_anions": 2.062, "bonds_to_insulator_cations": 0.0, "bonds_along_the_face": 0.0, "share_with_under_four_bonds": 0.0}, "largest_force_left_ev_angstrom": 0.047, "quench_ps": 13.8, "structure_from_learned_potential": {"lattice_angstrom": [[11.361, 0.0, 0.0], [0.0, 11.361, 0.0], [0.0, 0.0, 31.632]], "sites_fractional": [["Ge", 0.0171, 0.0455, 0.4613], ["Ge", 0.2438, 0.2394, 0.4557], ["Ge", 0.9735, 0.4846, 0.4498], ["Ge", 0.2689, 0.7789, 0.4402], ["Ge", 0.4786, 0.9793, 0.4567], ["Ge", 0.7582, 0.2805, 0.4505], ["Ge", 0.5248, 0.5271, 0.4504], ["Ge", 0.7431, 0.7379, 0.444], ["Ge", 0.1281, 0.376, 0.409], ["Ge", 0.3789, 0.1268, 0.4091], ["Ge", 0.1149, 0.8955, 0.4077], ["Ge", 0.3842, 0.6323, 0.4029], ["Ge", 0.6238, 0.383, 0.4036], ["Ge", 0.8771, 0.1373, 0.4092], ["Ge", 0.6222, 0.8827, 0.4065], ["Ge", 0.8803, 0.626, 0.4011], ["Ge", 0.0036, 0.2534, 0.3613], ["Ge", 0.2512, 0.0065, 0.3614], ["Ge", 0.0055, 0.7577, 0.3604], ["Ge", 0.2521, 0.5017, 0.362], ["Ge", 0.5, 0.2506, 0.3616], ["Ge", 0.7541, 0.0059, 0.3628], ["Ge", 0.5067, 0.7557, 0.3585], ["Ge", 0.7511, 0.502, 0.3582], ["Ge", 0.125, 0.125, 0.3143], ["Ge", 0.375, 0.375, 0.3143], ["Ge", 0.125, 0.625, 0.3143], ["Ge", 0.375, 0.875, 0.3143], ["Ge", 0.625, 0.125, 0.3143], ["Ge", 0.875, 0.375, 0.3143], ["Ge", 0.625, 0.625, 0.3143], ["Ge", 0.875, 0.875, 0.3143], ["Ge", 0.0, 0.0, 0.2694], ["Ge", 0.25, 0.25, 0.2694], ["Ge", 0.0, 0.5, 0.2694], ["Ge", 0.25, 0.75, 0.2694], ["Ge", 0.5, 0.0, 0.2694], ["Ge", 0.75, 0.25, 0.2694], ["Ge", 0.5, 0.5, 0.2694], ["Ge", 0.75, 0.75, 0.2694], ["Ge", 0.125, 0.375, 0.2245], ["Ge", 0.375, 0.125, 0.2245], ["Ge", 0.125, 0.875, 0.2245], ["Ge", 0.375, 0.625, 0.2245], ["Ge", 0.625, 0.375, 0.2245], ["Ge", 0.875, 0.125, 0.2245], ["Ge", 0.625, 0.875, 0.2245], ["Ge", 0.875, 0.625, 0.2245], ["Ge", 0.0, 0.25, 0.1796], ["Ge", 0.25, 0.0, 0.1796], ["Ge", 0.0, 0.75, 0.1796], ["Ge", 0.25, 0.5, 0.1796], ["Ge", 0.5, 0.25, 0.1796], ["Ge", 0.75, 0.0, 0.1796], ["Ge", 0.5, 0.75, 0.1796], ["Ge", 0.75, 0.5, 0.1796], ["Ge", 0.125, 0.125, 0.1347], ["Ge", 0.375, 0.375, 0.1347], ["Ge", 0.125, 0.625, 0.1347], ["Ge", 0.375, 0.875, 0.1347], ["Ge", 0.625, 0.125, 0.1347], ["Ge", 0.875, 0.375, 0.1347], ["Ge", 0.625, 0.625, 0.1347], ["Ge", 0.875, 0.875, 0.1347], ["Ge", 0.0041, 0.9988, 0.0894], ["Ge", 0.2593, 0.2451, 0.0857], ["Ge", 0.0047, 0.4951, 0.0873], ["Ge", 0.2431, 0.7536, 0.09], ["Ge", 0.5049, 0.0, 0.0887], ["Ge", 0.7461, 0.2506, 0.0897], ["Ge", 0.503, 0.4945, 0.0889], ["Ge", 0.7545, 0.7447, 0.0901], ["Ge", 0.1237, 0.3609, 0.0399], ["Ge", 0.4033, 0.1327, 0.0392], ["Ge", 0.1252, 0.8791, 0.0413], ["Ge", 0.3659, 0.6182, 0.0499], ["Ge", 0.6302, 0.375, 0.0415], ["Ge", 0.8701, 0.1183, 0.0484], ["Ge", 0.6327, 0.8697, 0.0465], ["Ge", 0.8796, 0.6267, 0.0439], ["Ge", 0.9628, 0.2545, 0.9989], ["Ge", 0.2773, 0.9927, 0.0014], ["Ge", 0.996, 0.7519, 0.9952], ["Ge", 0.2275, 0.5191, 0.0008], ["Ge", 0.528, 0.2639, 0.9838], ["Ge", 0.7751, 0.9746, 0.0025], ["Ge", 0.4801, 0.758, 0.0105], ["Ge", 0.7723, 0.4875, 0.9993], ["O", 0.8517, 0.7319, 0.8566], ["Sc", 0.1167, 0.9028, 0.5865], ["Sc", 0.6217, 0.1598, 0.5462], ["O", 0.0074, 0.537, 0.5014], ["O", 0.9344, 0.9609, 0.5958], ["Sc", 0.4761, 0.5503, 0.8401], ["Hf", 0.6877, 0.0485, 0.8113], ["Hf", 0.4784, 0.8729, 0.8369], ["O", 0.7657, 0.8034, 0.7591], ["O", 0.5378, 0.3144, 0.5765], ["O", 0.3985, 0.1845, 0.7472], ["O", 0.1382, 0.2385, 0.6861], ["O", 0.5006, 0.4696, 0.9002], ["O", 0.0203, 0.1494, 0.617], ["O", 0.2912, 0.4923, 0.8624], ["Sc", 0.6419, 0.3794, 0.8756], ["O", 0.0567, 0.5522, 0.5771], ["Hf", 0.4687, 0.3137, 0.6407], ["Sc", 0.4297, 0.2352, 0.8119], ["O", 0.522, 0.0526, 0.5908], ["O", 0.1026, 0.3544, 0.6168], ["O", 0.5486, 0.6862, 0.8013], ["Hf", 0.5445, 0.6165, 0.6489], ["O", 0.5179, 0.8611, 0.7503], ["Sc", 0.6559, 0.6397, 0.5352], ["Hf", 0.9759, 0.3153, 0.662], ["O", 0.2298, 0.7703, 0.5694], ["O", 0.9422, 0.4378, 0.706], ["O", 0.0466, 0.8871, 0.8005], ["Hf", 0.9238, 0.8878, 0.7518], ["O", 0.2474, 0.0269, 0.6041], ["O", 0.594, 0.4527, 0.6489], ["Hf", 0.7608, 0.1618, 0.9123], ["O", 0.7167, 0.058, 0.9616], ["O", 0.3199, 0.35, 0.5999], ["Sc", 0.2668, 0.1041, 0.8943], ["O", 0.0971, 0.6704, 0.8518], ["O", 0.4572, 0.8359, 0.6072], ["O", 0.645, 0.6253, 0.465], ["O", 0.8726, 0.1765, 0.6782], ["O", 0.249, 0.5062, 0.9444], ["Hf", 0.1676, 0.862, 0.7027], ["Sc", 0.7083, 0.1205, 0.6894], ["Sc", 0.6692, 0.8508, 0.7062], ["O", 0.6148, 0.2574, 0.9359], ["O", 0.888, 0.3875, 0.9854], ["O", 0.2574, 0.7221, 0.7262], ["O", 0.4926, 0.6938, 0.9602], ["O", 0.9478, 0.194, 0.9459], ["O", 0.953, 0.0225, 0.5121], ["O", 0.6587, 0.8829, 0.832], ["Hf", 0.1274, 0.6217, 0.9166], ["O", 0.0148, 0.7403, 0.7298], ["O", 0.7628, 0.4941, 0.5533], ["O", 0.8608, 0.0208, 0.7946], ["O", 0.6136, 0.2312, 0.6585], ["O", 0.3963, 0.3309, 0.9682], ["O", 0.1771, 0.4849, 0.739], ["O", 0.8178, 0.9513, 0.6954], ["Hf", 0.3426, 0.3754, 0.909], ["O", 0.9726, 0.2746, 0.5405], ["Sc", 0.7029, 0.3818, 0.6015], ["O", 0.9989, 0.2, 0.8516], ["O", 0.8761, 0.3959, 0.6167], ["Hf", 0.4709, 0.0293, 0.7362], ["O", 0.1252, 0.6361, 0.9861], ["O", 0.3237, 0.9544, 0.6982], ["O", 0.5287, 0.3754, 0.8237], ["O", 0.5299, 0.0121, 0.5079], ["Sc", 0.3992, 0.3956, 0.5405], ["O", 0.5054, 0.7626, 0.5283], ["O", 0.3842, 0.2268, 0.8741], ["O", 0.2864, 0.5507, 0.5513], ["O", 0.3793, 0.8704, 0.9884], ["O", 0.1996, 0.6888, 0.4771], ["O", 0.4787, 0.7266, 0.8774], ["Sc", 0.2678, 0.2865, 0.7247], ["Sc", 0.3888, 0.8113, 0.9242], ["Sc", 0.6181, 0.6401, 0.9171], ["O", 0.5596, 0.9945, 0.6809], ["O", 0.3588, 0.5661, 0.7872], ["Hf", 0.1676, 0.838, 0.8464], ["O", 0.042, 0.4857, 0.8013], ["O", 0.3158, 0.2995, 0.4996], ["Sc", 0.201, 0.2037, 0.6247], ["O", 0.3249, 0.8182, 0.8086], ["O", 0.6724, 0.5606, 0.8558], ["O", 0.3678, 0.1701, 0.6547], ["O", 0.8843, 0.8825, 0.9771], ["Hf", 0.9969, 0.5591, 0.7435], ["O", 0.6649, 0.7246, 0.6678], ["O", 0.1476, 0.5685, 0.661], ["O", 0.1803, 0.276, 0.9091], ["O", 0.1407, 0.1339, 0.4761], ["O", 0.3587, 0.6024, 0.6324], ["O", 0.0461, 0.9821, 0.7178], ["O", 0.8611, 0.3884, 0.4706], ["Hf", 0.8609, 0.8417, 0.9092], ["O", 0.3605, 0.3976, 0.6875], ["O", 0.401, 0.9508, 0.8854], ["O", 0.8563, 0.5986, 0.7862], ["Hf", 0.904, 0.1299, 0.5654], ["Sc", 0.8525, 0.8691, 0.5439], ["O", 0.1001, 0.8706, 0.6472], ["Hf", 0.4142, 0.7185, 0.7594], ["O", 0.6476, 0.0911, 0.7497], ["Hf", 0.3928, 0.6956, 0.5709], ["O", 0.2696, 0.3117, 0.7921], ["O", 0.7942, 0.7719, 0.4943], ["Hf", 0.5811, 0.9023, 0.5594], ["O", 0.2409, 0.0352, 0.9507], ["Hf", 0.005, 0.3066, 0.8989], ["Hf", 0.932, 0.4363, 0.5546], ["O", 0.5016, 0.4963, 0.504], ["Hf", 0.2885, 0.5633, 0.6957], ["O", 0.177, 0.0234, 0.8494], ["Hf", 0.1215, 0.6641, 0.531], ["O", 0.8371, 0.0147, 0.8834], ["O", 0.4933, 0.0432, 0.8066], ["O", 0.3593, 0.8815, 0.4679], ["O", 0.0252, 0.8942, 0.8832], ["O", 0.7039, 0.7874, 0.9226], ["Hf", 0.4046, 0.0007, 0.6339], ["O", 0.7126, 0.5324, 0.9521], ["O", 0.7343, 0.0094, 0.55], ["Sc", 0.9476, 0.5802, 0.8437], ["O", 0.7591, 0.2196, 0.581], ["O", 0.0195, 0.4866, 0.8945], ["O", 0.9816, 0.7183, 0.9383], ["Hf", 0.9873, 0.0279, 0.8426], ["O", 0.5446, 0.5991, 0.5842], ["O", 0.018, 0.7967, 0.5433], ["Hf", 0.2187, 0.4704, 0.8047], ["O", 0.8163, 0.3237, 0.8926], ["O", 0.4625, 0.6289, 0.7074], ["O", 0.6692, 0.1709, 0.8556], ["O", 0.2317, 0.7638, 0.9053], ["Sc", 0.9601, 0.0174, 0.6591], ["Hf", 0.7261, 0.7043, 0.8121], ["O", 0.6806, 0.2276, 0.4932], ["O", 0.7103, 0.783, 0.5703], ["Hf", 0.202, 0.4944, 0.6079]]}, "structure_after_r2scan": {"lattice_angstrom": [[11.361, 0.0, 0.0], [0.0, 11.361, 0.0], [0.0, 0.0, 31.632]], "sites_fractional": [["Ge", 0.0154, 0.0417, 0.4596], ["Ge", 0.2403, 0.2383, 0.454], ["Ge", 0.9643, 0.4804, 0.4485], ["Ge", 0.263, 0.7746, 0.4396], ["Ge", 0.4724, 0.9749, 0.4529], ["Ge", 0.7529, 0.2739, 0.4489], ["Ge", 0.5298, 0.5325, 0.4491], ["Ge", 0.7431, 0.7424, 0.4403], ["Ge", 0.1234, 0.3755, 0.4093], ["Ge", 0.3755, 0.1273, 0.4081], ["Ge", 0.1115, 0.8909, 0.4073], ["Ge", 0.3818, 0.6316, 0.4031], ["Ge", 0.6218, 0.3821, 0.4033], ["Ge", 0.8741, 0.1334, 0.4088], ["Ge", 0.6161, 0.8788, 0.4042], ["Ge", 0.8753, 0.623, 0.3999], ["Ge", 0.0015, 0.2513, 0.3609], ["Ge", 0.2488, 0.0037, 0.3609], ["Ge", 0.0028, 0.7548, 0.3595], ["Ge", 0.2501, 0.4994, 0.3616], ["Ge", 0.498, 0.25, 0.3604], ["Ge", 0.7516, 0.0031, 0.3616], ["Ge", 0.5027, 0.7521, 0.3571], ["Ge", 0.7487, 0.499, 0.3571], ["Ge", 0.125, 0.125, 0.3143], ["Ge", 0.375, 0.375, 0.3143], ["Ge", 0.125, 0.625, 0.3143], ["Ge", 0.375, 0.875, 0.3143], ["Ge", 0.625, 0.125, 0.3143], ["Ge", 0.875, 0.375, 0.3143], ["Ge", 0.625, 0.625, 0.3143], ["Ge", 0.875, 0.875, 0.3143], ["Ge", 0.0, 0.0, 0.2694], ["Ge", 0.25, 0.25, 0.2694], ["Ge", 0.0, 0.5, 0.2694], ["Ge", 0.25, 0.75, 0.2694], ["Ge", 0.5, 0.0, 0.2694], ["Ge", 0.75, 0.25, 0.2694], ["Ge", 0.5, 0.5, 0.2694], ["Ge", 0.75, 0.75, 0.2694], ["Ge", 0.125, 0.375, 0.2245], ["Ge", 0.375, 0.125, 0.2245], ["Ge", 0.125, 0.875, 0.2245], ["Ge", 0.375, 0.625, 0.2245], ["Ge", 0.625, 0.375, 0.2245], ["Ge", 0.875, 0.125, 0.2245], ["Ge", 0.625, 0.875, 0.2245], ["Ge", 0.875, 0.625, 0.2245], ["Ge", 0.0, 0.25, 0.1796], ["Ge", 0.25, 0.0, 0.1796], ["Ge", 0.0, 0.75, 0.1796], ["Ge", 0.25, 0.5, 0.1796], ["Ge", 0.5, 0.25, 0.1796], ["Ge", 0.75, 0.0, 0.1796], ["Ge", 0.5, 0.75, 0.1796], ["Ge", 0.75, 0.5, 0.1796], ["Ge", 0.125, 0.125, 0.1347], ["Ge", 0.375, 0.375, 0.1347], ["Ge", 0.125, 0.625, 0.1347], ["Ge", 0.375, 0.875, 0.1347], ["Ge", 0.625, 0.125, 0.1347], ["Ge", 0.875, 0.375, 0.1347], ["Ge", 0.625, 0.625, 0.1347], ["Ge", 0.875, 0.875, 0.1347], ["Ge", 0.0041, 0.9983, 0.0895], ["Ge", 0.2592, 0.2458, 0.0858], ["Ge", 0.0028, 0.4958, 0.0875], ["Ge", 0.2425, 0.753, 0.0899], ["Ge", 0.5039, 0.0002, 0.0887], ["Ge", 0.7457, 0.2501, 0.0897], ["Ge", 0.5021, 0.4944, 0.0892], ["Ge", 0.7535, 0.7452, 0.0902], ["Ge", 0.1221, 0.3609, 0.0398], ["Ge", 0.3996, 0.1302, 0.0385], ["Ge", 0.122, 0.8764, 0.0405], ["Ge", 0.3649, 0.6169, 0.0494], ["Ge", 0.6288, 0.3746, 0.0413], ["Ge", 0.8686, 0.1167, 0.048], ["Ge", 0.6301, 0.8685, 0.0459], ["Ge", 0.8765, 0.6257, 0.0433], ["Ge", 0.9585, 0.2555, 0.9992], ["Ge", 0.2737, 0.9897, 0.0018], ["Ge", 0.9932, 0.7486, 0.9949], ["Ge", 0.2233, 0.52, 0.0016], ["Ge", 0.5234, 0.2631, 0.9847], ["Ge", 0.7723, 0.9735, 0.0021], ["Ge", 0.4763, 0.7578, 0.0101], ["Ge", 0.7695, 0.4862, 0.9989], ["O", 0.8461, 0.7298, 0.8558], ["Sc", 0.1066, 0.8961, 0.5855], ["Sc", 0.6157, 0.1494, 0.5446], ["O", 0.9956, 0.533, 0.5006], ["O", 0.9246, 0.9523, 0.5944], ["Sc", 0.4693, 0.5485, 0.8401], ["Hf", 0.6794, 0.0468, 0.8097], ["Hf", 0.4715, 0.8698, 0.8359], ["O", 0.7575, 0.7981, 0.7581], ["O", 0.5316, 0.3052, 0.5759], ["O", 0.3853, 0.181, 0.7472], ["O", 0.1336, 0.2307, 0.6865], ["O", 0.4942, 0.4659, 0.8998], ["O", 0.018, 0.138, 0.6163], ["O", 0.2825, 0.4919, 0.8642], ["Sc", 0.6358, 0.3774, 0.8752], ["O", 0.0476, 0.542, 0.5765], ["Hf", 0.4595, 0.3093, 0.6399], ["Sc", 0.4223, 0.233, 0.8121], ["O", 0.5154, 0.0389, 0.5872], ["O", 0.0988, 0.3428, 0.6168], ["O", 0.5414, 0.6835, 0.8002], ["Hf", 0.5322, 0.6119, 0.6485], ["O", 0.5087, 0.8586, 0.7489], ["Sc", 0.6356, 0.6095, 0.5353], ["Hf", 0.9724, 0.3058, 0.6624], ["O", 0.2165, 0.7614, 0.5706], ["O", 0.9353, 0.4266, 0.707], ["O", 0.0408, 0.8843, 0.7992], ["Hf", 0.9161, 0.8821, 0.7514], ["O", 0.2433, 0.0163, 0.6031], ["O", 0.583, 0.449, 0.6487], ["Hf", 0.7544, 0.1583, 0.9118], ["O", 0.7123, 0.0501, 0.9599], ["O", 0.3158, 0.3461, 0.5992], ["Sc", 0.2606, 0.1006, 0.8945], ["O", 0.0938, 0.665, 0.8496], ["O", 0.4535, 0.824, 0.6071], ["O", 0.6503, 0.6307, 0.4669], ["O", 0.8662, 0.1681, 0.6762], ["O", 0.2446, 0.5028, 0.9454], ["Hf", 0.1592, 0.8572, 0.7021], ["Sc", 0.7005, 0.1154, 0.6879], ["Sc", 0.66, 0.8452, 0.7053], ["O", 0.611, 0.2541, 0.937], ["O", 0.8886, 0.3898, 0.9849], ["O", 0.2492, 0.7163, 0.7249], ["O", 0.4877, 0.6941, 0.9597], ["O", 0.9411, 0.1931, 0.9463], ["O", 0.957, 0.0204, 0.5117], ["O", 0.6514, 0.8811, 0.8303], ["Hf", 0.1253, 0.6173, 0.916], ["O", 0.0062, 0.7335, 0.73], ["O", 0.7494, 0.478, 0.5551], ["O", 0.8525, 0.0163, 0.7938], ["O", 0.6143, 0.2305, 0.6545], ["O", 0.3918, 0.3285, 0.9681], ["O", 0.1705, 0.477, 0.7399], ["O", 0.8069, 0.9456, 0.6943], ["Hf", 0.3357, 0.3718, 0.9096], ["O", 0.9648, 0.2694, 0.5402], ["Sc", 0.6975, 0.3597, 0.6058], ["O", 0.9924, 0.1961, 0.852], ["O", 0.8716, 0.3844, 0.617], ["Hf", 0.4604, 0.027, 0.7349], ["O", 0.1232, 0.6365, 0.9851], ["O", 0.3153, 0.9492, 0.6975], ["O", 0.5218, 0.3737, 0.8235], ["O", 0.5267, 0.0013, 0.5044], ["Sc", 0.396, 0.3919, 0.54], ["O", 0.485, 0.7528, 0.5267], ["O", 0.3785, 0.2241, 0.8742], ["O", 0.2776, 0.5425, 0.5506], ["O", 0.3764, 0.8696, 0.9879], ["O", 0.1969, 0.6861, 0.4781], ["O", 0.4728, 0.7244, 0.8768], ["Sc", 0.254, 0.2874, 0.7275], ["Sc", 0.3828, 0.8109, 0.9239], ["Sc", 0.6118, 0.6368, 0.9172], ["O", 0.5518, 0.9924, 0.6798], ["O", 0.349, 0.5663, 0.7885], ["Hf", 0.1616, 0.8343, 0.8456], ["O", 0.0322, 0.4802, 0.8011], ["O", 0.3144, 0.2967, 0.498], ["Sc", 0.1965, 0.1927, 0.625], ["O", 0.3179, 0.8179, 0.8072], ["O", 0.6644, 0.5583, 0.8555], ["O", 0.3678, 0.1608, 0.6517], ["O", 0.8811, 0.8795, 0.9768], ["Hf", 0.9876, 0.5512, 0.7434], ["O", 0.6536, 0.7228, 0.6646], ["O", 0.1358, 0.5546, 0.6614], ["O", 0.174, 0.2724, 0.9094], ["O", 0.1388, 0.1307, 0.4733], ["O", 0.345, 0.5979, 0.6332], ["O", 0.0355, 0.9753, 0.7164], ["O", 0.8527, 0.3844, 0.4692], ["Hf", 0.8568, 0.8397, 0.9095], ["O", 0.3502, 0.3893, 0.6876], ["O", 0.3951, 0.9488, 0.8843], ["O", 0.8475, 0.5942, 0.7858], ["Hf", 0.9009, 0.1216, 0.5644], ["Sc", 0.8477, 0.8638, 0.5375], ["O", 0.0915, 0.8639, 0.6467], ["Hf", 0.406, 0.715, 0.7585], ["O", 0.6384, 0.0914, 0.7483], ["Hf", 0.3788, 0.6903, 0.5708], ["O", 0.2627, 0.3128, 0.7949], ["O", 0.8248, 0.8144, 0.4779], ["Hf", 0.5734, 0.8894, 0.5543], ["O", 0.237, 0.0294, 0.9505], ["Hf", 0.9982, 0.3042, 0.899], ["Hf", 0.9203, 0.429, 0.5543], ["O", 0.5032, 0.4929, 0.5023], ["Hf", 0.2786, 0.5561, 0.6953], ["O", 0.1703, 0.0197, 0.8493], ["Hf", 0.112, 0.6555, 0.5303], ["O", 0.8329, 0.0114, 0.8832], ["O", 0.4858, 0.0406, 0.8053], ["O", 0.3507, 0.8829, 0.4652], ["O", 0.0186, 0.8887, 0.8814], ["O", 0.7003, 0.7826, 0.9214], ["Hf", 0.4019, 0.9908, 0.6317], ["O", 0.7083, 0.5272, 0.9513], ["O", 0.7266, 0.9979, 0.5474], ["Sc", 0.9408, 0.5779, 0.8435], ["O", 0.7533, 0.2048, 0.5802], ["O", 0.0157, 0.484, 0.8937], ["O", 0.9788, 0.7155, 0.9378], ["Hf", 0.9805, 0.0245, 0.8418], ["O", 0.5253, 0.5863, 0.5839], ["O", 0.0107, 0.7891, 0.5422], ["Hf", 0.2093, 0.4713, 0.8066], ["O", 0.8102, 0.3207, 0.8918], ["O", 0.4534, 0.6217, 0.7071], ["O", 0.6635, 0.1671, 0.8547], ["O", 0.2267, 0.7606, 0.9039], ["Sc", 0.9496, 0.0063, 0.6575], ["Hf", 0.719, 0.7013, 0.812], ["O", 0.6757, 0.2191, 0.4917], ["O", 0.7047, 0.7648, 0.5559], ["Hf", 0.1922, 0.4857, 0.6075]]}, "definitions": "The barrier for holes is the channel's valence edge less the insulator's, and that for electrons is the insulator's conduction edge less the channel's. By our own rule, the glass's valence edge passes over one filled level for every 20 anions, which in oxides usually puts it 0.2 to 0.7 eV under the highest, and with nitrogen can put it further. Its conduction edge passes over up to as many empty levels that are spread over fewer than ten atoms.", "run_times": ["r²SCAN and HSE06 on the channel's crystal in our DFT code (8 atoms): 44 s on 16 vCPUs (Intel Xeon).", "melt, quench and vibrations of the glass with PET-MAD, 6 runs (98 atoms): 1,134 to 1,281 s each on 4 vCPUs (Intel Xeon).", "r²SCAN relaxation of the glass in our DFT code, 6 runs (98 atoms): 154 to 332 s each on 16 vCPUs (AMD EPYC, Intel Xeon).", "levels of the glass in our DFT code, once with HSE06 and twice with dielectric-dependent PBE0, 6 runs (98 atoms): 350 to 711 s each on 16 vCPUs (AMD EPYC, Intel Xeon).", "melt and quench of the insulator on the channel with PET-MAD, 10 runs (230 atoms): 973 to 1,618 s each on 16 vCPUs (AMD EPYC).", "r²SCAN relaxation of the stack in our DFT code, 10 runs (230 atoms): 414 to 896 s each on 16 vCPUs (AMD EPYC, Intel Xeon)."]}